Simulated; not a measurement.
{"material": "amorphous Sb₂₁Ge₁₆Se₄₀S₂₃", "nominal_atomic_percent": {"Ge": 16.0, "S": 23.0, "Sb": 21.0, "Se": 40.0}, "how_its_cells_were_made": "A learned potential (a NEP) cooled 6 melts of about 100 atoms (starting temperature 1200 K) at 0.7 K/ps, under 0.3 GPa, and another, PET-MAD, annealed them. VASP, in r²SCAN+rVV10 without spin, then relaxed each glass's atoms and volume at 0 K. The melts were cooled under a load, which was chosen to bring six trial glasses near their measured densities. So fast a quench leaves more disorder than a real glass has, and the composition may really crystallise or unmix.", "cell": "Number 6 of 6. One cell's values scatter about the glass's.", "atoms_in_the_cell": {"Ge": 16, "S": 24, "Sb": 22, "Se": 41}, "structure": {"method": "A learned potential's quench, last relaxed in r²SCAN+rVV10 by our DFT code.", "cubic_cell_side_angstrom": 14.546, "positions_angstrom": {"Ge": [[7.2, 13.66, 9.85], [2.64, 8.24, 10.65], [4.68, 1.98, 1.28], [1.39, 7.06, 3.75], [8.82, 4.08, 6.86], [10.69, 7.2, 7.3], [7.48, 11.26, 2.29], [11.21, 6.69, 13.99], [0.96, 1.89, 6.13], [9.42, 0.57, 12.59], [5.33, 13.25, 6.65], [12.6, 13.68, 13.14], [5.88, 8.84, 3.22], [13.21, 5.36, 2.17], [1.81, 7.24, 7.32], [7.43, 6.97, 5.63]], "S": [[7.15, 5.51, 7.31], [12.89, 0.83, 14.49], [9.26, 13.97, 9.0], [5.36, 0.18, 4.97], [12.4, 7.18, 1.26], [2.97, 5.48, 3.68], [14.08, 2.99, 4.82], [1.27, 14.4, 5.25], [11.09, 10.4, 2.33], [13.23, 11.83, 14.29], [7.87, 5.81, 3.79], [5.59, 3.61, 10.51], [12.64, 8.31, 7.13], [6.17, 5.92, 13.03], [2.93, 2.87, 6.4], [0.31, 4.22, 1.19], [1.22, 8.77, 8.93], [8.09, 9.24, 3.03], [2.95, 6.11, 11.2], [10.37, 7.37, 9.53], [8.91, 3.15, 8.88], [4.46, 9.24, 9.86], [8.52, 12.97, 3.21], [9.27, 1.51, 0.08]], "Sb": [[6.4, 3.5, 12.81], [1.3, 11.56, 12.47], [3.31, 6.07, 1.3], [11.11, 1.98, 8.86], [8.21, 8.73, 14.16], [1.68, 13.37, 7.5], [10.57, 5.09, 10.84], [6.3, 3.97, 4.33], [3.73, 0.07, 12.39], [12.62, 10.99, 4.21], [0.34, 12.74, 1.39], [5.42, 6.09, 10.68], [3.67, 14.0, 3.33], [5.29, 10.46, 11.88], [12.45, 12.36, 8.47], [9.11, 13.33, 6.57], [0.4, 1.7, 12.01], [11.17, 3.1, 14.36], [10.62, 12.73, 1.8], [2.22, 4.07, 8.45], [13.02, 8.14, 9.57], [14.25, 2.16, 2.53]], "Se": [[7.28, 8.65, 11.76], [1.6, 8.0, 1.62], [10.63, 8.8, 13.16], [3.84, 6.13, 7.65], [5.25, 14.26, 1.18], [3.24, 12.37, 10.91], [10.93, 2.06, 11.49], [14.44, 11.53, 7.02], [2.98, 1.99, 2.95], [3.98, 2.83, 13.72], [12.47, 4.12, 9.38], [7.11, 11.7, 6.67], [10.4, 12.98, 12.51], [12.62, 5.71, 12.37], [8.26, 2.45, 5.27], [1.73, 8.7, 5.45], [5.49, 0.19, 8.53], [9.45, 5.21, 14.48], [7.31, 11.39, 10.55], [1.58, 0.31, 13.85], [13.74, 14.11, 11.08], [13.71, 6.37, 4.24], [1.89, 9.01, 12.7], [5.38, 8.13, 5.42], [7.9, 11.32, 14.49], [0.26, 5.5, 7.46], [2.46, 11.66, 0.25], [12.56, 10.57, 10.36], [3.5, 11.76, 6.53], [5.17, 11.1, 2.84], [11.74, 3.39, 2.5], [6.51, 3.41, 1.81], [9.12, 8.54, 6.17], [10.65, 11.27, 6.93], [7.18, 0.53, 11.82], [0.35, 10.75, 3.0], [12.24, 13.55, 3.72], [2.51, 1.38, 10.52], [14.5, 1.78, 8.21], [10.84, 5.11, 6.17], [5.51, 7.46, 1.36]]}}, "density": {"method": "The volume that VASP's r²SCAN+rVV10 gave after the learned potential's quench.", "known_error": "It was about 4% under the measured density in 32 chalcogenide glasses and films.", "g_per_cm3": 4.23}, "thermal_conductivity": {"method": "Calculated by the harmonic theory of Allen and Feldman, in r²SCAN+rVV10 without spin, by our plane-wave PAW DFT code. That relaxed the cell's atoms again at its volume, to 0.003 eV/Å, and found its force constants by perturbation theory, at 300 eV and Γ. They were interpolated to 4×4×4 wavevectors, with the long-ranged forces of the Born charges. A mode's diffusivity sums its couplings to the others by the heat flux, and we gave that sum's delta function a Gaussian's standard deviation of 0.43 meV, which is four spacings of the lower half of the modes. The modes have Bose–Einstein statistics, and the structure is frozen at every temperature. Anharmonicity, the long free paths of sound waves, any electrons' heat and a film's interfaces are left out.", "known_error": "It usually reads low, and it failed its check on changes. For about 35 chalcogenide glasses and films at room temperature, it gave a median of about 0.75 of the measured value, and 0.6 to 1.15 for eight in ten. Most bulk selenides read about 0.7, as did Ge₂Sb₂Te₅, the best-measured film, while one laboratory's films and two Te-rich glasses mostly read high. It followed the changes among bulk Ge–Ga–Se glasses, but among like tellurides it did worse than assuming none. Other temperatures are unchecked, and many such glasses soften or crystallise below 600 K.", "at_300_k_w_per_m_k": 0.16, "along_x_y_and_z_at_300_k_w_per_m_k": [0.17, 0.153, 0.156], "by_temperature_w_per_m_k": {"100 K": 0.141, "150 K": 0.151, "200 K": 0.156, "250 K": 0.158, "300 K": 0.16, "400 K": 0.161, "500 K": 0.162, "600 K": 0.162}}, "dielectric_response": {"method": "Perturbation theory in r²SCAN+rVV10 by our DFT code, on one shifted k-point, with the ions' part from the harmonic modes at Γ. One soft mode can dominate that part in a cell.", "known_error": "These weren't checked against measurements, and defect levels in a quenched cell's gap can inflate them. In 99 chalcogenide cells the electronic constant was a median 6% above that of a method in VASP, and the static one 9%.", "electronic_dielectric_constant": 7.12, "static_dielectric_constant": 14.4, "mean_born_charges_e": {"Ge": 2.65, "S": -1.8, "Sb": 2.82, "Se": -1.49}}, "run_times": ["r²SCAN+rVV10 relaxation, perturbation theory with a field and Allen–Feldman sums in our DFT code (103 atoms): 983 s on 16 vCPUs (AMD EPYC)."]}